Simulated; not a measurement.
{"formula": "HfTiCoNi", "space_group": "F-43m", "property": "relaxed structure and formation energy", "method": {"name": "r²SCAN", "program": "dft", "known_error": "On magnetic metals in our tests, it missed measured formation enthalpies by 0.08 eV per atom and volumes by 2% on average. Its competing phases and elements may have used any of our builds. Put on one zero, their energies agreed within 0.13 meV per atom in nine of ten, but about one magnetic run in fifty ended in another state."}, "notes": ["A learned potential took the relaxation's first steps, and DFT finished it. No distortion of lower symmetry was looked for, except any that an order of spins or orbitals brings, so the crystal may be unstable against one.", "The values with spin–orbit coupling rest on a further run, with no atom moved and the spins started along c. All the others leave it out.", "The hull is built from a list of measured and predicted phases of these elements, in the same method. Most of those were relaxed by a learned potential and then loosely by DFT, which in a few left the potential's cell as it was.", "In our tests the cohesive energies of 22 transition metals missed by 0.4 eV per atom on average, and a compound carries its elements' errors in proportion.", "The states at the Fermi level are averaged over about 0.1 eV.", "Our list of phases has no other structure of this formula, so none was compared.", "r²SCAN puts the magnetic metals Cr, Fe and Co too low in energy beside many of their compounds, so one that has been made can seem unstable, most of all where that element is among its competing phases. In our tests, the formation energies of CoSb, Co₂P, Zr₂Co, HfCo₂, FeGe, FeSi and Cr₃Si lay about 0.1 to 0.2 eV per atom above measured ones, but those of Pt's alloys with Cr or Fe (CrPt₃, FePt, FePt₃ and Fe₃Pt) lay about as far below.", "r²SCAN can give a metal moments that are too large, or that the real one lacks, and can choose the wrong order."], "structure": {"cell": {"a": 6.17}, "sites": [["Hf", "4a", 0, 0, 0], ["Ti", "4b", 0.5, 0.5, 0.5], ["Co", "4c", 0.25, 0.25, 0.25], ["Ni", "4d", 0.75, 0.75, 0.75]], "relaxed_in": "r²SCAN", "before_relaxation": {"source": "a calculated one from the Alexandria database", "space_group": "F-43m", "cell": {"a": 6.161}, "sites": [["Hf", "4a", 0, 0, 0], ["Ti", "4b", 0.5, 0.5, 0.5], ["Co", "4c", 0.25, 0.25, 0.25], ["Ni", "4d", 0.75, 0.75, 0.75]]}}, "values": {"formation_energy_eV_per_atom": -0.342, "energy_above_hull_meV_per_atom": 112, "cohesive_energy_eV_per_atom": 5.45, "band_gap_eV": 0.0, "states_at_fermi_level_per_eV_per_atom": 0.76, "unenhanced_sommerfeld_coefficient_mJ_per_K2_per_mol_of_atoms": 1.8, "density_g_per_cm3": 9.73, "volume_Å3_per_atom": 14.68, "magnetic_order": "ferrimagnetic", "kind_of_order_is_decided_in_this_method": true, "net_moment_μB_per_formula_unit": 0.02, "formation_energy_with_spin_orbit_eV_per_atom": -0.349, "band_gap_with_spin_orbit_eV": 0.0, "states_at_fermi_level_with_spin_orbit_per_eV_per_atom": 0.77, "dimensions_of_bonding": 3, "is_polar": false, "nearest_neighbours_Å": {"Hf–Co": 2.67, "Hf–Ni": 2.67, "Ti–Co": 2.67}, "neighbours": {"Hf": "4 Co at 2.67 Å, 4 Ni at 2.67 Å and 6 Ti at 3.08 Å", "Ti": "4 Co at 2.67 Å, 4 Ni at 2.67 Å and 6 Hf at 3.08 Å", "Co": "4 Hf at 2.67 Å, 4 Ti at 2.67 Å and 6 Ni at 3.08 Å", "Ni": "4 Hf at 2.67 Å, 4 Ti at 2.67 Å and 6 Co at 3.08 Å"}, "lowest_mixture_of_other_formulas": [{"formula": "TiCo", "space_group": "Pm-3m", "share_of_atoms": 0.5, "formation_energy_eV_per_atom": -0.408, "structure_is_from": "the Materials Project"}, {"formula": "HfNi", "space_group": "Cmcm", "share_of_atoms": 0.5, "formation_energy_eV_per_atom": -0.5, "structure_is_from": "the Materials Project"}], "energy_above_that_mixture_meV_per_atom": 112}, "notes_on_the_results": {"notes": ["The formation energy is relative to hcp Hf, ω-Ti (lower in r²SCAN than its usual form), ferromagnetic fcc Co (lower in r²SCAN than its usual form) and ferromagnetic fcc Ni."]}, "run_times": {"relaxation_and_ground_state": ["The learned potential PET-OMat, first guess at the structure, which DFT may not use (4 atoms): 9 s on 4 vCPUs (AMD EPYC).", "r²SCAN single point, 2 runs (4 atoms, spin-polarised): 32 s (9×9×9 k-mesh, light settings) and 41 s (6×6×6 k-mesh) on 4 vCPUs.", "r²SCAN relaxation (4 atoms, 9×9×9 k-mesh, spin-polarised, 5 steps): 33 s on 4 vCPUs (Intel Xeon).", "r²SCAN relaxation, 3 runs (spin-polarised): from 12 s (4 atoms, 15×15×15 k-mesh, 4 steps) to 19 s (8 atoms, 360 k-points, 6 steps) on 16 vCPUs (AMD EPYC), summing to 45 s.", "r²SCAN single point, 5 runs (light settings): from 8 s (4 atoms, 9×9×9 k-mesh) to 46 s (8 atoms, 512 k-points, spin-polarised) on 4 vCPUs, summing to 1.9 min.", "r²SCAN single point, 3 runs (spin-polarised): from 12 s (8 atoms, 864 k-points) to 27 s (16 atoms, 256 k-points, light settings) on 16 vCPUs (AMD EPYC), summing to 61 s.", "r²SCAN single point with band energies (4 atoms, 15×15×15 k-mesh, bands at 132 k-points, spin-polarised): 40 s on 4 vCPUs (Intel Xeon).", "r²SCAN single point with density of states (4 atoms, 13×13×13 k-mesh, spin-polarised): 15 s on 4 vCPUs (AMD EPYC).", "r²SCAN+SOC single point with density of states (4 atoms, 13×13×13 k-mesh): 25 s on 16 vCPUs (AMD EPYC).", "Together these used 54 vCPU-minutes."]}}